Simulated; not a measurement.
{"formula": "Ca5Mg2Zn2Ga", "space_group": "P4/mbm", "property": "Bader charges", "method": {"name": "r²SCAN, with Bader's analysis of the density", "program": "our DFT code", "known_error": "In our tests on over 100 crystals, our DFT code's and VASP's mean charges of an element differed by 0.01 e in the median, and by about 0.3 e at most, in perchlorates, where our DFT code's match a calculation with all the electrons."}, "notes": ["A Bader charge is not an oxidation state: in a salt it's usually smaller, and in an alloy it also counts how the atoms share the space.", "Our own script averages the atoms' charges, and gives any maximum of the density on a bond between two like atoms of a non-metal or metalloid to those atoms.", "Electrons between the atoms, as in an electride, count as an atom's unless the density has a maximum there."], "values": {"mean_charges_e": {"Ca": 1.26, "Mg": -0.27, "Zn": -1.81, "Ga": -2.12}, "mean_basin_volumes_Å3": {"Ca": 16.9, "Mg": 36.2, "Zn": 40.9, "Ga": 44.8}}, "structure": {"cell": {"a": 12.308, "c": 3.745}, "sites": [["Ca", "2c", 0, 0.5, 0.5], ["Ca", "8j", 0.0463, 0.1971, 0.5], ["Mg", "4g", 0.188, 0.688, 0], ["Zn", "4g", 0.3602, 0.8602, 0], ["Ga", "2a", 0, 0, 0]], "relaxed_in": "r²SCAN", "starting_structure": "a calculated one from the Alexandria database"}, "ground_state": {"method": "r²SCAN", "program": "our DFT code", "energy_above_hull_meV_per_atom": 106, "magnetic_order": "none"}, "run_times": {"this_property": ["Our DFT code, r²SCAN single point with Bader charges (20 atoms, 144 k-points): 27 s on 16 vCPUs (Intel Xeon)."]}}